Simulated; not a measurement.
{"film": "amorphous In–Ga oxide (In:Ga = 2:1)", "defect": "an added H₂ molecule", "series": "H₂ molecules in amorphous In–Ga oxide (In:Ga = 2:1), from site to site", "method": "Plane-wave PAW DFT in our DFT code, at the one k-point (¼, ¼, ¼) and at the film's own fixed lattice. r²SCAN found the structures, with the middle of a smooth cutoff at 330 eV in the searches and then at 540 eV. HSE06, DD-PBE0 and HISS are single points at those structures, at 510 eV. DD-PBE0 has 1/ε∞ = 0.259 of exact exchange, by the film's calculated ε∞, and HISS is a double range-separated hybrid. An even number of electrons was relaxed without spin, and then tested for a lower magnetic state in r²SCAN, but in the hybrids only at saddles with a narrow gap. \"HSE06, relaxed\" is no single point, but has each structure converged again in HSE06. At each charge DFT relaxed starting structures about the site, and for a full shell that stayed there a learned potential proposed more. The lowest form at the site was taken, which needn't be the lowest in the cell. Where hops were searched, it then settled, step by step, into any lower minimum that it reaches with its electrons kept, either over less than 0.2 eV or, if that minimum is no hop away, by a way no higher than its lowest hop. Values are for the settled form unless they say otherwise. Only intact H₂ was searched, and a split pair may lie lower. Its turning is treated as a harmonic vibration, which is crude in a wide void. A formation energy has the Fermi level at the conduction edge, counts O from ½O₂ and H from ½H₂ at rest, and has Kumagai and Oba's correction for a charge's images. A level (q/q′) is the Fermi level at which those charges tie. Levels are counted from the same method's conduction edge in the perfect cell, with its atoms at rest, so a negative one is in the gap and a positive one in the band. That edge is at Γ, from a 2×2×2 mesh. Electrons that spread over more than a quarter of the atoms are the band's, and give no value. Atoms' shares and charges, lengths and harmonic wavenumbers are r²SCAN's. A free energy adds the ideal gas and three modes for each atom that comes or goes, and no other change in the film's vibrations or edges. To see whether the glass itself had relaxed, each full shell's form was undone, with any missing O put back in the best of up to 25 holes. A form one hop away wasn't, and may include such a gain. It's the end of one of the lowest few hops, and others may end lower. In, Ga and Zn count as bonded to O within 2.65, 2.35 and 2.5 Å, and to H within 2.45, 2.2 and 2.25. A bond to O is broken or made if it passes that by 0.15 Å on both sides. Coordinates are in Å from the O, the vacant site, the H or the middle of two H.", "film's_making": "The film is modelled by 8 cubic, periodic and stoichiometric cells of 180 atoms, with no surface and no hydrogen of their own. A learned potential cooled each from a melt, at 10 K/ps from 1,900 to 700 K, at no pressure. r²SCAN relaxed the cells to zero pressure, though a cube keeps a shear stress of about 1 GPa, and aged them: it put a vacancy (neutral, and +2) or a proton at each O, or a hydride beside each metal atom, relaxed, undid that and relaxed again, and kept any form that was over 0.04 eV lower with no O–O or metal–metal bond. A wider search can still find lower ones. A sputtered or ALD film isn't made so, and its structure may differ.", "known_errors": "At 34 sites r²SCAN's search was repeated with twice the effort and another seed. Of their 60 forms, 49 kept their energy within 0.05 eV. Seven came out lower, by up to 0.4 eV (about 30% of r²SCAN's gap), and four higher, by up to 0.75. Forms in five compositions were relaxed again in cells eight times as large, in r²SCAN at the lower cutoff and with no new search. Some bare vacancies then gave their electrons to the band, and fell by 0.4 to 1.5 eV (30% of r²SCAN's gap or more), so the small cell can hold forms that a film wouldn't. They were all three neutral ones whose filled level lay within 0.3 eV of the conduction edge, three of 13 from there to 0.7, and seven of nine at +1 within 0.6, but none of 13 deeper forms. With electrons kept at the defect, 39 levels moved by 0.05 eV (root mean square; 4% of that gap), and 81 formation energies by 0.06, but 20 others, in which more than five atoms move over 0.5 Å, by 0.18 (15%). At the same structures, 16 r²SCAN levels differed in VASP by 0.04 eV, and 40 formation energies by 0.07 (root mean squares; 3 and 5% of the gap). From each method's conduction edge, 29 levels lay on average 0.57 eV higher in r²SCAN than in the RPA with G₀W₀'s edge, and 0.40 higher in HSE06 (19 and 14% of G₀W₀'s gap). DD-PBE0's and HISS's differed from the RPA's by 2 and 5% of it (root mean squares), though their gaps are 17% wider.", "lab_check": "We found no measured energy of H₂ in such a film, so that is unchecked. In crystalline ZnO, r²SCAN's harmonic H–H stretch was 1.4% under the one that measured lines imply.", "cell": {"atoms": "In48 Ga24 O108", "side_Å": 13.19, "film's_density_g/cm³": 6.44}, "site": "cell 4, site 137, an O that was chosen beside its cell's widest void", "cell's_gap_eV": {"r²SCAN": 1.5, "HSE06": 2.51, "DD-PBE0": 3.29, "HISS": 3.47, "HSE06, relaxed": 2.59}, "charges": [{"charge": "0", "starting_structures": "32, of which 7 went to another place or bonding", "hydrogen_is": "one H on metal and a hydroxyl", "hydrogen": [{"nearest_O_Å": 1.004, "next_O_Å": 2.71, "between_those_O_Å": 2.83, "nearest_O's_metals": "Ga at 1.98 Å (5 O), In at 2.11 Å (6 O), In at 2.22 Å (6 O)", "other_H_Å": 1.287, "Bader_charge_e": 0.57}, {"nearest_O_Å": 2.261, "its_metals": "In at 1.73 Å (4 O)", "other_H_Å": 1.287, "Bader_charge_e": -0.4}], "from_the_chosen_site_Å": 3.0, "film's_change": {"furthest_move": "In by 0.47 Å", "bonds_broken": "2 In–O and 1 Ga–O", "bonds_made": "1 In–O"}, "atoms_within_3.5_Å_xyz": "H 0.64 0.02 0.07; H -0.64 -0.02 -0.07; O 1.60 0.30 -0.02; In -1.70 -1.32 0.35; O 0.02 2.14 -1.49; Ga 1.77 1.56 -1.53; O -1.30 -1.10 -2.46; O 1.20 0.06 -2.74; In 0.66 -1.93 -2.24; O -0.40 -2.98 -0.53; O 1.56 -2.23 1.41; O -1.67 -0.97 2.48; Ga -0.20 3.19 0.03; In 2.20 1.64 1.66; In 3.02 -1.23 0.27; In -0.87 0.89 -3.05; O 1.13 0.79 3.16; O -3.46 -0.02 0.20; O -2.01 2.82 0.10", "H's_wavenumbers_cm⁻¹": [2921, 1829, 1006, 988, 772, 512], "formation_energy_eV": {"r²SCAN": -0.16, "HSE06": -0.22, "DD-PBE0": -0.24, "HISS": -0.38, "HSE06, relaxed": -0.2}, "to_add_for_a_free_energy_eV": {"for its H, against 0.05 bar of H₂": {"100 °C": 0.73, "250 °C": 0.97, "400 °C": 1.22}}}], "notes": ["At charge 0, it settled outside the places or the bonding that were searched, and the values are for where it went."], "note_on_the_runs": "A run of rough relaxations has up to four, with the time of all and the steps of the longest.", "run_times": ["rough r²SCAN relaxations of a search, in our DFT code, 10 runs (180 to 182 atoms): 50 to 1,218 s each on 8 vCPUs (AMD EPYC).", "relaxations with a learned potential, and not DFT (182 atoms): 6 s on one shared H100.", "rough r²SCAN relaxations of a search, in our DFT code (180 atoms): 85 s on 4 vCPUs (AMD EPYC).", "r²SCAN relaxation and single point, in our DFT code (182 atoms): 410 s on 8 vCPUs (Intel Xeon).", "single points in HSE06, DD-PBE0, HISS, with the search for lower states, in our DFT code (182 atoms): 775 s on 16 vCPUs (AMD EPYC).", "HSE06 relaxation and single point, in our DFT code (182 atoms): 1,058 s on 16 vCPUs (Intel Xeon).", "r²SCAN force constants by finite differences, in our DFT code (182 atoms): 948 s on 8 vCPUs (Intel Xeon).", "the molecule H₂ in each method, in our DFT code (2 atoms): 61 s on one H200.", "rough r²SCAN relaxations of a search, in our DFT code (180 atoms): 8 s on one H200.", "r²SCAN relaxation and single point, in our DFT code (180 atoms): 13 s on one H200.", "single points in HSE06, DD-PBE0, HISS, with the search for lower states, in our DFT code (180 atoms): 53 s on one H200.", "HSE06 relaxation and single point, in our DFT code (180 atoms): 27 s on one H200.", "single points in r²SCAN, HSE06, DD-PBE0, HISS, with the search for lower states, in our DFT code (180 atoms): 131 s on one H200.", "single points in HSE06, with the search for lower states, in our DFT code (180 atoms): 43 s on one H200."]}